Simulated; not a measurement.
{"formula": "Cu8Sb", "space_group": "I4/mmm", "property": "electric field gradients and quadrupole couplings", "method": {"name": "r²SCAN", "program": "dft", "known_error": "In our tests on 74 crystals, 83 quadrupole couplings of various elements lay typically 10% from the measured ones, and within 25% four times in five, though small ones can be far off."}, "notes": ["The gradients are for atoms at rest. Vzz is the tensor's principal value of largest size. A coupling is the size of eQVzz/h, for the isotope's tabulated quadrupole moment Q (Stone, IAEA, INDC(NDS)-0833, 2021). A site's number counts its element's sites in the structure's order.", "Spin–orbit coupling is left out, which can move the gradients at and beside Sb. In our tests it moved some heavy elements' by next to nothing, and Bi's in Bi₂Se₃ by over half."], "caution": "Some of these results are doubtful; see the notes after them.", "values": {"sites": {"Cu1": {"Vzz_1e21_V_per_m2": -1.47, "asymmetry": 0.48, "Vzz_axis": "at right angles to c", "isotope": "63Cu", "quadrupole_coupling_size_MHz": 7.8, "highest_NQR_line_MHz": 4.05}, "Cu2": {"Vzz_1e21_V_per_m2": 1.66, "asymmetry": 0.47, "Vzz_axis": "at right angles to c (along its bonds to Cu and Sb)", "isotope": "63Cu", "quadrupole_coupling_size_MHz": 8.81, "highest_NQR_line_MHz": 4.56}, "Sb": {"Vzz_1e21_V_per_m2": -4.84, "asymmetry": 0.0, "isotope": "121Sb", "quadrupole_coupling_size_MHz": 63.5, "highest_NQR_line_MHz": 19.1}}}, "structure": {"cell": {"a": 7.815, "c": 3.741}, "sites": [["Cu", "8h", 0.3256, 0.3256, 0], ["Cu", "8i", 0.3417, 0, 0], ["Sb", "2a", 0, 0, 0]], "relaxed_in": "r²SCAN", "starting_structure": "a calculated one from the Alexandria database"}, "ground_state": {"method": "r²SCAN", "program": "dft", "energy_above_hull_meV_per_atom": 63, "magnetic_order": "none"}, "notes_on_the_results": {"notes": ["By Löwdin's projections, Cu1's d orbitals hold 9.79 electrons, and dxy + dx²−y² − (dxz + dyz)/2 − dz² is −0.03, with z along the axis of Vzz; Cu2's d orbitals hold 9.79 electrons, and dxy + dx²−y² − (dxz + dyz)/2 − dz² is +0.03, with z along the axis of Vzz. These counts move charge from anions to cations, so they compare only between sites with like neighbours, and to about 0.03 electron. A positive imbalance makes Vzz more positive, but uneven p orbitals, which aren't counted, often outweigh it.", "At Sb, a coarser mesh of k-points may change the gradient by up to a quarter, or by 0.04 × 10²¹ V/m² where it is small."]}, "run_times": {"this_property": ["r²SCAN single point with electric field gradients (9 atoms, 3,993 k-points): 13 s on 16 vCPUs (AMD EPYC).", "r²SCAN single point with electric field gradients (9 atoms, 1,536 k-points): 65 s on 4 vCPUs (Intel Xeon).", "r²SCAN single point (9 atoms, 1,029 k-points): 23 s on 4 vCPUs (AMD EPYC).", "Together these used 9.3 vCPU-minutes."]}}